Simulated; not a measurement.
{"formula": "Sr3MgPtO6", "space_group": "R-3c", "property": "Seebeck coefficient against doping and temperature", "of": {"carriers": "holes"}, "method": {"name": "Boltzmann equation at a constant relaxation time, on HSE06's bands with spin–orbit coupling, as our own script fitted them to its levels and r²SCAN's", "program": "The DFT code and BoltzTraP2 26.3.1"}, "notes": ["BoltzTraP2 interpolated the bands from 54 k-points that symmetry leaves distinct, and misses further points near the edges by about 1 meV.", "Each mass is that of one parabolic band with as many holes and the same conductivity or Seebeck coefficient.", "The values without an axis are for grains of all orientations side by side.", "While one sign of carrier conducts, the coefficient depends on how the relaxation time changes with energy, and not on its length. The second set of values has scattering in proportion to the density of states, which in doped crystals missed measurements by more, nearly always falling short, and sometimes had the wrong sign.", "The highest power factor is sought among the dopings of 10¹⁷ to 10²¹ per cm³ that give the coefficient the carriers' own sign, and leave the Fermi level within 0.5 eV of the gap.", "Doping only moves the Fermi level in the static crystal's bands, which is crude at 10²¹ per cm³. Phonon drag and polarons are left out, and whether the crystal can be so doped or so heated isn't calculated.", "The remaining notes are on the crystal's structure and ground state.", "In our tests on compounds of Rh, Ir, Pd, Pt or Au with oxygen or a halogen, the gap in r²SCAN was typically 30 to 50% narrower than HSE06's, which may itself be too wide."], "caution": "Some of these results are doubtful; see the notes after them.", "values": {"net_doping_per_cm3": [1e+18, 1e+19, 1e+20, 1e+21], "seebeck_coefficient_microvolt_per_K": {"300 K": [746, 548, 349, 150], "600 K": [781, 583, 384, 181], "900 K": [798, 600, 401, 198]}, "seebeck_coefficient_with_scattering_by_density_of_states_microvolt_per_K": {"300 K": [710, 512, 315, 132], "600 K": [772, 574, 376, 176], "900 K": [794, 596, 398, 196]}, "seebeck_coefficient_by_axis_microvolt_per_K": {"a": {"300 K": [733, 535, 336, 138], "600 K": [776, 578, 379, 178], "900 K": [795, 596, 398, 195]}, "c": {"300 K": [757, 559, 360, 160], "600 K": [785, 587, 388, 184], "900 K": [800, 602, 403, 200]}}, "conductivity_over_relaxation_time_1e18_per_ohm_m_s": {"300 K": [0.0037, 0.037, 0.36, 3.1], "600 K": [0.0021, 0.021, 0.2, 1.8], "900 K": [0.0014, 0.014, 0.14, 1.2]}, "conductivity_over_relaxation_time_by_axis_1e18_per_ohm_m_s": {"a": {"300 K": [0.0026, 0.026, 0.26, 2.1], "600 K": [0.0014, 0.014, 0.13, 1.2], "900 K": [0.00091, 0.0091, 0.09, 0.81]}, "c": {"300 K": [0.0059, 0.059, 0.58, 5.1], "600 K": [0.0035, 0.035, 0.34, 3.1], "900 K": [0.0024, 0.024, 0.23, 2.1]}}, "fermi_level_below_the_valence_band_top_eV": {"300 K": [-0.18, -0.12, -0.06, 0.01], "600 K": [-0.4, -0.28, -0.16, -0.04], "900 K": [-0.64, -0.46, -0.28, -0.09]}, "conductivity_mass_in_electron_masses": {"300 K": [7.6, 7.6, 7.7, 9.1], "600 K": [14, 14, 14, 16], "900 K": [20, 20, 20, 23]}, "seebeck_mass_in_electron_masses": {"300 K": [7.1, 7.1, 7.0, 6.1], "600 K": [4.7, 4.6, 4.6, 4.1], "900 K": [3.5, 3.5, 3.5, 3.1]}, "highest_power_factor_over_relaxation_time_1e10_W_per_m_K2_s": {"300 K": 7.5, "600 K": 6.1, "900 K": 4.9}, "doping_at_that_power_factor_per_cm3": {"300 K": 6e+20, "600 K": 8e+20, "900 K": 9e+20}, "seebeck_coefficient_at_that_power_factor_microvolt_per_K": {"300 K": 194, "600 K": 202, "900 K": 205}, "gap_of_these_bands_eV": 4.43}, "structure": {"cell": {"a": 9.637, "c": 11.114}, "sites": [["Sr", "18e", 0.3655, 0, 0.25], ["Mg", "6a", 0, 0, 0.25], ["Pt", "6b", 0, 0, 0], ["O", "36f", 0.0211, 0.1724, 0.3841]], "relaxed_in": "r²SCAN", "starting_structure": "a measured one from the Crystallography Open Database"}, "ground_state": {"method": "r²SCAN", "program": "dft", "energy_above_hull_meV_per_atom": 0, "magnetic_order": "none"}, "notes_on_the_results": {"notes": ["The holes are so heavy that they may hop rather than move in bands, which the calculation assumes.", "The bands are r²SCAN's, corrected by a fit to HSE06's own levels at 36 k-points. Near the edges the fit misses a point that is left out of it by about 2 meV, on average.", "The bands have a gap of 4.43 eV, against a gap of 3.09 eV in r²SCAN with spin–orbit coupling.", "Within 0.3 eV of their top, the valence bands have maxima at the zone-boundary point k = (0.5, 0.5, 0) (3 valleys), at Γ (one valley, 0.01 eV lower) and at the zone-boundary point k = (0, 1, 0.5) (one valley, 0.08 eV lower). Here k is in the reciprocal axes of the conventional cell. Valleys with a barrier of under 15 meV between them count as one."], "on_the_method": {"known_error": "In our only tests with gaps over 1 eV in r²SCAN, on three oxides and TiCoSb, whose gaps reach 2.2 eV, it fell short of all 14 measured coefficients, typically by a third."}}, "run_times": {"this_property": ["r²SCAN+SOC single point with band energies, 4 runs (22 atoms, 32 k-points): from 13 s (bands at 6 k-points) to 43 s (bands at 59 k-points) on 16 vCPUs (AMD EPYC), summing to 94 s.", "Gaussian-process model of a hybrid's correction to the bands, 3 runs: 1 s each on 4 vCPUs (AMD EPYC), summing to 3 s.", "HSE06+SOC single point with band energies, 5 runs (22 atoms, 3×3×3 k-mesh, bands at 6 k-points, light settings): 1.9 to 2.3 min each on 32 vCPUs (AMD EPYC), summing to 10 min.", "BoltzTraP2, band interpolation and Boltzmann transport (22 atoms, 13 bands, 54 irreducible k-points): 4 s on 4 vCPUs (AMD EPYC).", "BoltzTraP2, band interpolation and search for valleys (22 atoms, 13 bands, 54 irreducible k-points): 2 s on 4 vCPUs (AMD EPYC).", "Together these used 5.9 vCPU-hours."]}}